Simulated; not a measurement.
{"formula": "Ti5S8", "space_group": "Cm", "property": "magnetic ground state among collinear orders", "method": {"name": "r²SCAN+rVV10", "program": "dft", "known_error": "On metals with no moment on V to Ni or in an f shell in our tests, it told rightly whether a magnet has a net moment or is an antiferromagnet in 4 of 7, gave moments to 7 of 18 that have no magnetic order, and made weak magnets' moments several times too large. Its competing phases and elements may have used one too. Put on one zero, their energies agreed within 0.13 meV per atom in nine of ten, but about one magnetic run in fifty ended in another state."}, "notes": ["The moments are spins alone, and a site's is that within a sphere whose radius is about 0.4 of its atom's shortest bond.", "A label such as Ti1 counts that element's sites, in the structure's order.", "Without a U, r²SCAN+rVV10 can turn an insulating sulfide or selenide with moments into a metal, as r²SCAN did GaV₄S₈ in our tests, though most such metals had no gap in HSE06 either."], "caution": "Some of these results are doubtful; see the notes after them.", "structure": {"cell": {"a": 23.906, "b": 3.416, "c": 5.927, "beta": 103.83}, "sites": [["Ti", "2a", 0, 0, 0], ["Ti", "2a", 0.1201, 0, 0.4598], ["Ti", "2a", 0.2535, 0, 0.5898], ["Ti", "2a", 0.5038, 0, 0.5039], ["Ti", "2a", 0.7525, 0, 0.1034], ["S", "2a", 0.0654, 0, 0.7435], ["S", "2a", 0.1888, 0, 0.2016], ["S", "2a", 0.3107, 0, 0.9859], ["S", "2a", 0.4411, 0, 0.7774], ["S", "2a", 0.5653, 0, 0.2224], ["S", "2a", 0.6876, 0, 0.6989], ["S", "2a", 0.8136, 0, 0.4874], ["S", "2a", 0.943, 0, 0.2826]], "relaxed_in": "r²SCAN+rVV10", "starting_structure": "a calculated one from the Alexandria database"}, "values": {"magnetic_order": "antiferromagnetic", "kind_of_order_is_decided_in_this_method": true, "net_moment_μB_per_formula_unit": 0.0, "site_moments_μB": {"Ti1": [0.07, -0.07], "Ti2": [0.57, -0.57], "Ti3": [0.03, -0.03]}, "list_of_orders": [{"order": "the ground state's order (spins opposed in all of the Ti2–Ti2 pairs at 3.41 Å)", "energy_meV_per_magnetic_atom": -10.6}, {"order": "spins opposed in half of the Ti2–Ti2 pairs at 3.41 Å (0.3 μB on only half of the Ti)", "energy_meV_per_magnetic_atom": -2.6}, {"order": "spins opposed in half of the Ti2–Ti3 pairs at 3.07 Å, all of the Ti2–Ti2 pairs at 3.41 Å and half of the Ti2–Ti3 pairs at 4.59 Å (0.2 μB on only 3/4 of the Ti)", "energy_meV_per_magnetic_atom": -0.2}, {"order": "parallel spins (no moment on Ti)", "energy_meV_per_magnetic_atom": 0}]}, "ground_state": {"method": "r²SCAN+rVV10", "program": "dft", "energy_above_hull_meV_per_atom": 41}, "notes_on_the_results": {"notes": ["By their coarse meshes of k-points, the list's energies can be several meV off.", "Another structure of this formula, one from the Materials Project in space group C2/m, lies 38 meV per atom below the crystal.", "Spins are opposed in all of the Ti2–Ti2 pairs at 3.42 Å. The spins form alternating (110) layers, 3.4 Å apart. Only some starts reach its moments, and DFT often gives such a metal moments that the real one lacks, so this one's may not be real.", "This is the lowest state found from nine collinear starts. The list's distances and energies, per magnetic atom, are from rougher runs with fewer k-points, on the structure relaxed from parallel spins. With the two compared states relaxed and with the full k-points, this state lies 20 meV per magnetic atom below the state without moments. The atoms that count as magnetic here are 1/5 of the Ti."]}}